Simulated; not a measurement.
{"material": "amorphous SiO₂/largely crystalline HfO₂ with an oxide layer of Tm", "family": "dipole layers between amorphous silica and largely crystalline hafnia", "design": {"dopant": "Tm", "codopant": null, "share": 50}, "added_cations_1e14_per_cm2": {"Tm": 7.26}, "method": "Learned potentials made this structure. NEP89 quenched the two films, and PET-MAD relaxed them, and then, with every mass set to 25 u, melted the middle of the stack at 5000 K, held it at 3200 K for 4.5 ps, cooled it to 1400 K in 9 ps and then to 100 K, and relaxed it. r²SCAN in our DFT code at 500 eV (PAW, Γ point, dipole correction) then relaxed it for up to 12 steps, towards 0.12 eV/Å. Atoms tagged 0 stayed where the potentials put them, and those tagged 2 moved as one body. The undoped stacks' and crystalline oxides' values were calculated beforehand in our DFT code, with the same PAW files. A threshold shift is the vacuum step of a blank, which is the same stack with a layer of HfO₂, less this stack's. The learned potential is poor for open 4f shells, so it melted Lu in place of Tm, and only the DFT relaxation tells the two apart. There Tm is trivalent, with its 4f electrons held in the core, so their levels are left out of the gap.", "check_against_measurements": "This method missed its check: for six elements, differences between mean shifts were 0.32 V off, where 0.25 was allowed and predicting no change gives 0.44. That supports a large change's direction, and not its size. The other quantities are unchecked. No measured shift was compared for Tm.", "limits": "There is no silicon channel, gate metal or fixed charge, and the layer was put at the interface by hand. The potentials have no explicit long-range electrostatics. PET-MAD's energies favour large dipoles more than r²SCAN's do, so it probably exaggerates differences between layers. The slab's free faces can set its gap. The melt's height is fixed by an assumed volume for each oxide, which the added thickness mostly repeats.", "note": "This is one small glass. Its step scatters from glass to glass by 0.6 to 1.2 V, depending on the layer, so only the mean of many is a prediction. A state's shares are as our DFT code divides it among the atoms, and another division would give other shares.", "caution": "Some of these results are doubtful; see the notes after them.", "zero_of_the_shifts": "The blank only adds HfO₂ to HfO₂, which should shift nothing, yet its vacuum step lies 0.26 ± 0.05 V from that of the stack with no layer, for an unknown cause. So the zero of these shifts is unsure by about that much, and those from the blank were mostly more negative than the measured ones.", "threshold_shift_of_all_cells_V": {"mean": -0.266, "standard_error": 0.083, "cells": 126, "mean_from_the_stack_with_no_layer": -0.01}, "r2SCAN": {"vacuum_step_hafnia_less_silica_eV": -1.26, "slab_gap_eV": 4.458, "highest_filled_state_shares": {"Si": 0.03, "O": 0.95, "Hf": 0.0, "Tm": 0.02}, "lowest_empty_state_shares": {"Si": 0.01, "O": 0.46, "Hf": 0.51, "Tm": 0.03}, "threshold_shift_V": -0.519, "largest_force_left_eV_per_angstrom": 0.084, "dopants": {"Tm": {"effective_coordination_number": 5.19, "oxygen_bond_angstrom": 2.219, "share_of_its_oxygens_on_Si": 0.42, "share_of_its_oxygens_on_Hf": 0.65}}, "Si_O_Si_bridges": 42, "oxygens_on_one_Si": 12, "O_O_bonds": 0}, "structure_from_the_learned_potentials": {"cell_angstrom": [10.5, 10.5, 29.0], "elements": "Si O O Si O O O O O O O O O O Si O O O O Si O Si O Si O O O Si O O Si O Si Si O O O O O Si O O Si Si Si Si Si O O O O O O Si Si O O O Si Si Si Si O O O O O O Si Si O O O O O Hf O O Hf Hf O O O Hf Hf O Hf O Hf O O Hf O O O O O O O O O O Hf Hf O Hf O Hf Hf Hf O O Hf O O O O O O O O Hf O O O O O O Hf O O Hf O Hf Hf O Hf O Hf Hf Hf O O O O O O Tm O Tm Tm O O O O Tm O O O Tm Tm O Tm Tm", "tags": "01100000110010110111111101010010011001101110101111100110110000110000011012222112121222122211122222122121112111112111221112112121122211112221212211111111111111111111", "positions_angstrom": [[5.218, 5.362, 7.969], [3.152, 7.512, 14.973], [7.914, 3.961, 9.114], [4.324, 3.213, 6.08], [1.137, 1.319, 5.896], [6.629, 0.207, 6.099], [0.399, 10.289, 8.05], [4.559, 6.758, 7.41], [4.31, 0.191, 10.506], [1.822, 5.055, 9.372], [2.836, 3.386, 5.438], [2.194, 7.564, 6.626], [0.858, 7.838, 9.689], [7.838, 1.337, 8.216], [1.915, 3.399, 9.322], [7.697, 6.628, 9.28], [4.456, 1.588, 6.209], [9.238, 9.446, 9.913], [6.678, 6.385, 11.76], [10.089, 2.236, 11.313], [5.357, 5.636, 9.563], [4.665, 9.564, 9.38], [6.484, 6.505, 14.455], [5.473, 2.698, 13.338], [0.028, 6.51, 5.478], [10.277, 0.655, 11.697], [10.154, 7.907, 7.631], [2.46, 8.954, 15.394], [5.563, 3.87, 5.204], [4.366, 4.037, 7.503], [0.9, 6.239, 10.161], [4.326, 9.26, 6.258], [7.028, 4.199, 5.906], [8.716, 5.367, 8.944], [9.854, 8.699, 12.413], [3.38, 8.829, 8.622], [7.637, 2.713, 6.114], [5.659, 8.324, 9.947], [8.769, 0.4, 14.475], [1.472, 2.885, 6.175], [3.308, 2.7, 9.878], [7.739, 10.208, 12.151], [6.851, 5.539, 13.211], [0.607, 7.782, 6.308], [4.553, 1.838, 10.492], [0.201, 0.11, 6.429], [9.261, 9.862, 11.512], [4.505, 2.383, 14.602], [0.127, 5.432, 16.714], [6.913, 1.879, 13.55], [8.33, 4.951, 13.672], [1.792, 2.91, 7.766], [9.182, 0.542, 6.118], [6.346, 6.802, 10.194], [7.572, 2.408, 9.44], [9.522, 5.233, 7.527], [6.004, 2.275, 9.869], [0.694, 2.773, 10.232], [10.381, 8.952, 8.863], [7.81, 1.194, 6.614], [5.103, 0.162, 6.65], [3.623, 8.076, 7.197], [9.868, 5.581, 10.076], [8.584, 2.134, 10.665], [5.194, 0.178, 8.258], [0.514, 9.245, 5.594], [6.644, 5.122, 7.201], [0.252, 3.848, 5.702], [9.777, 5.136, 5.94], [7.34, 0.243, 13.657], [1.288, 6.192, 11.693], [8.309, 4.967, 5.218], [0.234, 10.006, 20.17], [5.487, 8.56, 21.971], [5.488, 5.841, 21.787], [1.99, 7.095, 23.368], [1.989, 5.842, 21.787], [5.499, 2.184, 17.872], [9.055, 5.993, 19.705], [5.485, 1.84, 23.36], [7.206, 9.958, 20.087], [3.735, 0.547, 23.725], [0.317, 7.152, 19.816], [7.236, 9.677, 22.257], [0.237, 4.432, 22.274], [1.984, 3.315, 21.978], [3.753, 8.624, 18.508], [7.233, 2.987, 23.794], [8.984, 1.84, 23.362], [8.986, 3.318, 21.981], [6.121, 10.05, 14.5], [3.793, 3.528, 18.125], [7.442, 1.932, 19.459], [7.236, 8.241, 23.79], [1.98, 0.591, 21.773], [8.991, 5.846, 21.793], [8.983, 0.593, 21.774], [1.989, 8.562, 21.97], [2.3, 7.052, 17.937], [0.234, 2.986, 23.796], [5.485, 0.589, 21.772], [5.513, 4.76, 18.048], [3.736, 4.43, 22.267], [1.93, 0.799, 19.654], [0.192, 4.707, 20.2], [5.483, 6.078, 19.654], [3.738, 8.243, 23.789], [1.953, 5.886, 19.687], [7.112, 3.507, 18.208], [0.113, 3.605, 17.698], [7.219, 7.202, 19.789], [0.18, 1.84, 18.983], [5.488, 7.093, 23.369], [3.073, 2.022, 16.861], [5.396, 7.525, 17.868], [3.871, 9.958, 20.115], [7.233, 0.545, 23.729], [3.74, 5.798, 23.742], [3.621, 1.945, 19.577], [8.964, 7.219, 17.985], [3.759, 9.498, 16.268], [3.738, 9.678, 22.253], [7.141, 4.677, 20.115], [5.532, 10.07, 18.042], [7.238, 5.798, 23.747], [1.868, 4.169, 18.456], [8.988, 8.564, 21.979], [1.518, 4.894, 14.358], [9.031, 0.643, 19.659], [5.487, 3.314, 21.975], [0.245, 5.799, 23.75], [1.983, 1.84, 23.361], [1.074, 8.439, 16.163], [5.516, 0.842, 19.608], [7.315, 8.578, 18.286], [1.836, 9.958, 14.325], [0.238, 9.68, 22.255], [0.232, 0.545, 23.73], [8.99, 7.097, 23.375], [1.863, 6.13, 15.938], [7.236, 4.432, 22.272], [3.803, 4.681, 20.036], [3.734, 2.987, 23.79], [0.242, 8.243, 23.789], [10.119, 3.131, 12.676], [10.007, 7.049, 14.569], [0.291, 2.73, 15.882], [10.302, 9.212, 14.353], [3.183, 4.652, 16.35], [0.297, 8.568, 18.264], [8.605, 6.371, 15.917], [8.965, 9.886, 18.129], [7.876, 3.246, 16.36], [3.77, 7.235, 19.964], [7.447, 8.211, 16.275], [4.809, 0.925, 16.238], [2.071, 9.873, 18.317], [8.907, 4.477, 18.334], [5.846, 4.254, 13.144], [8.963, 2.668, 14.63], [5.525, 8.082, 15.448], [4.638, 2.188, 12.067], [10.466, 5.488, 13.071], [2.402, 3.082, 15.116]]}, "structure_after_r2SCAN": {"cell_angstrom": [10.5, 10.5, 29.0], "elements": "Si O O Si O O O O O O O O O O Si O O O O Si O Si O Si O O O Si O O Si O Si Si O O O O O Si O O Si Si Si Si Si O O O O O O Si Si O O O Si Si Si Si O O O O O O Si Si O O O O O Hf O O Hf Hf O O O Hf Hf O Hf O Hf O O Hf O O O O O O O O O O Hf Hf O Hf O Hf Hf Hf O O Hf O O O O O O O O Hf O O O O O O Hf O O Hf O Hf Hf O Hf O Hf Hf Hf O O O O O O Tm O Tm Tm O O O O Tm O O O Tm Tm O Tm Tm", "tags": "01100000110010110111111101010010011001101110101111100110110000110000011012222112121222122211122222122121112111112111221112112121122211112221212211111111111111111111", "positions_angstrom": [[5.218, 5.362, 7.969], [3.212, 7.634, 14.579], [7.935, 3.986, 9.134], [4.324, 3.213, 6.08], [1.137, 1.319, 5.896], [6.629, 0.207, 6.099], [0.399, 10.289, 8.05], [4.559, 6.758, 7.41], [4.292, 0.201, 10.483], [1.838, 5.076, 9.298], [2.836, 3.386, 5.438], [2.194, 7.564, 6.626], [0.888, 7.888, 9.666], [7.838, 1.337, 8.216], [1.931, 3.42, 9.292], [7.728, 6.656, 9.224], [4.456, 1.588, 6.209], [9.168, 9.436, 9.818], [6.735, 6.492, 11.687], [10.122, 2.206, 11.238], [5.39, 5.652, 9.552], [4.662, 9.571, 9.369], [6.541, 6.47, 14.354], [5.472, 2.808, 13.177], [0.028, 6.51, 5.478], [10.281, 0.61, 11.583], [10.154, 7.907, 7.631], [2.51, 9.06, 15.025], [5.563, 3.87, 5.204], [4.366, 4.037, 7.503], [0.969, 6.282, 10.092], [4.326, 9.26, 6.258], [7.028, 4.199, 5.906], [8.741, 5.386, 8.947], [9.708, 8.673, 12.291], [3.38, 8.829, 8.622], [7.637, 2.713, 6.114], [5.681, 8.352, 9.898], [8.744, 0.486, 14.277], [1.472, 2.885, 6.175], [3.323, 2.724, 9.819], [7.676, 10.288, 11.979], [6.877, 5.567, 13.062], [0.607, 7.782, 6.308], [4.548, 1.842, 10.426], [0.201, 0.11, 6.429], [9.19, 9.876, 11.396], [4.523, 2.565, 14.455], [0.32, 5.656, 16.593], [6.91, 1.99, 13.364], [8.346, 4.933, 13.427], [1.792, 2.91, 7.766], [9.182, 0.542, 6.118], [6.372, 6.848, 10.129], [7.58, 2.424, 9.426], [9.522, 5.233, 7.527], [6.009, 2.293, 9.836], [0.708, 2.778, 10.17], [10.381, 8.952, 8.863], [7.81, 1.194, 6.614], [5.103, 0.162, 6.65], [3.623, 8.076, 7.197], [9.911, 5.632, 10.08], [8.599, 2.147, 10.642], [5.194, 0.178, 8.258], [0.514, 9.245, 5.594], [6.644, 5.122, 7.201], [0.252, 3.848, 5.702], [9.777, 5.136, 5.94], [7.313, 0.359, 13.474], [1.419, 6.257, 11.598], [8.309, 4.967, 5.218], [0.329, 10.16, 19.768], [5.581, 8.731, 21.571], [5.582, 6.012, 21.387], [2.084, 7.267, 22.969], [2.083, 6.013, 21.387], [5.556, 2.337, 17.538], [9.114, 6.21, 19.324], [5.579, 2.011, 22.96], [7.315, 10.126, 19.695], [3.829, 0.718, 23.325], [0.419, 7.302, 19.48], [7.33, 9.849, 21.857], [0.331, 4.604, 21.875], [2.078, 3.486, 21.578], [3.836, 8.787, 18.141], [7.328, 3.158, 23.394], [9.078, 2.011, 22.963], [9.081, 3.49, 21.582], [6.088, 10.187, 14.302], [3.868, 3.68, 17.784], [7.557, 2.101, 19.062], [7.33, 8.413, 23.391], [2.074, 0.763, 21.374], [9.085, 6.017, 21.393], [9.078, 0.764, 21.374], [2.083, 8.733, 21.571], [2.438, 7.218, 17.594], [0.328, 3.158, 23.396], [5.579, 0.76, 21.373], [5.566, 4.939, 17.674], [3.831, 4.601, 21.867], [2.041, 0.988, 19.248], [0.188, 4.83, 19.73], [5.56, 6.256, 19.271], [3.832, 8.415, 23.39], [2.06, 6.07, 19.295], [7.143, 3.687, 17.853], [0.168, 3.85, 17.554], [7.287, 7.396, 19.398], [0.261, 2.02, 18.684], [5.582, 7.265, 22.97], [3.064, 2.107, 16.629], [5.477, 7.682, 17.475], [3.974, 10.122, 19.729], [7.328, 0.717, 23.33], [3.834, 5.97, 23.342], [3.74, 2.107, 19.275], [9.072, 7.462, 17.66], [3.787, 9.593, 15.929], [3.832, 9.85, 21.853], [7.234, 4.852, 19.731], [5.628, 10.218, 17.67], [7.332, 5.97, 23.347], [1.989, 4.284, 18.217], [9.082, 8.736, 21.579], [1.492, 4.967, 14.117], [9.135, 0.815, 19.273], [5.581, 3.485, 21.576], [0.339, 5.97, 23.35], [2.078, 2.011, 22.962], [1.162, 8.507, 15.836], [5.611, 1.004, 19.242], [7.418, 8.782, 17.902], [1.798, 10.075, 14.023], [0.333, 9.851, 21.855], [0.326, 0.716, 23.33], [9.084, 7.268, 22.975], [1.929, 6.262, 15.588], [7.33, 4.604, 21.872], [3.92, 4.857, 19.673], [3.829, 3.159, 23.391], [0.336, 8.414, 23.389], [10.214, 3.106, 12.586], [10.048, 7.042, 14.384], [0.254, 2.923, 15.746], [10.249, 9.235, 14.197], [3.203, 4.751, 16.044], [0.398, 8.734, 17.935], [8.644, 6.37, 15.754], [9.067, 10.09, 17.714], [7.793, 3.476, 15.988], [3.869, 7.41, 19.617], [7.561, 8.337, 15.907], [4.823, 1.024, 15.955], [2.168, 10.039, 17.944], [8.871, 4.81, 17.826], [5.824, 4.344, 12.888], [8.982, 2.747, 14.432], [5.577, 8.151, 15.189], [4.591, 2.208, 11.99], [10.437, 5.55, 12.825], [2.338, 3.153, 14.875]]}, "notes_on_the_results": {"known_limit": "Where our DFT code holds a lanthanide's 4f shell in the core, it uses pslibrary's PAW files with an added f projector. That projector was set by agreement with VASP, so a repeat in VASP isn't wholly independent. "}, "run_times": ["melt and quench of 2 cells with the learned potential PET-MAD, 64 runs (164 atoms): 2,026 to 4,630 s each on 4 vCPUs (AMD EPYC, Intel Xeon).", "r²SCAN relaxation in our DFT code, 127 runs (164 atoms): 117 to 1,345 s each on 16 vCPUs (AMD EPYC, Intel Xeon).", "HSE06 single point in our DFT code, 4 runs (164 atoms): 503 to 930 s each on 16 vCPUs (AMD EPYC, Intel Xeon)."]}